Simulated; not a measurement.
{"formula": "Cd2PdO4", "space_group": "Pbam", "property": "effective masses", "method": {"name": "r²SCAN without spin–orbit coupling or phonons, as the bare bands' conductivity masses, averaged over each edge's carriers at 300 K", "program": "The DFT code and BoltzTraP2 26.3.1"}, "notes": ["A carrier's mass is the harmonic mean over directions.", "The distance to the next band is the least at one k-point, among the states within 0.1 eV of the edge.", "Coordinates of k are in the reciprocal axes of the conventional cell.", "The remaining notes are on the crystal's structure and ground state.", "The gap of an oxide of Zn, Cd, In or tetravalent Sn in r²SCAN is often half the real one."], "caution": "Some of these results are doubtful; see the notes after them.", "structure": {"cell": {"a": 5.56, "b": 9.743, "c": 3.12}, "sites": [["Cd", "4g", 0.0624, 0.3224, 0], ["Pd", "2b", 0, 0, 0.5], ["O", "4g", 0.224, 0.039, 0], ["O", "4h", 0.1345, 0.8093, 0.5]], "relaxed_in": "r²SCAN", "starting_structure": "a calculated one, made by putting other elements into a structure from the Materials Project or the Crystallography Open Database and relaxing it with the learned potential PET-OMat"}, "values": {"electron_mass_mₑ": 1.6, "electron_masses_by_direction_mₑ": {"along a": 1.2, "along c": 1.2, "along b": 4.5}, "electron_density_of_states_mass_mₑ": 3.1, "effective_density_of_conduction_states_at_300_K_per_cm3": 1.4e+20, "conduction_bottom_at": "Γ", "distance_to_the_next_conduction_band_eV": 0.0, "hole_mass_mₑ": 1.3, "hole_masses_by_direction_mₑ": {"along a": 1.1, "along c": 1.4, "along b": 1.5}, "hole_density_of_states_mass_mₑ": 1.4, "effective_density_of_valence_states_at_300_K_per_cm3": 4.2e+19, "valence_top_at": "zone-boundary point k = (0, 0, 0.5)", "distance_to_the_next_valence_band_eV": 0.37}, "ground_state": {"method": "r²SCAN", "program": "dft", "energy_above_hull_meV_per_atom": 0, "magnetic_order": "none"}, "notes_on_the_results": {"notes": ["The gap of these bands, 0.95 eV, is well under HSE06's with spin–orbit coupling, 2.02, so their edges may be other states than the real ones, or have other shapes."], "on_the_method": {"known_error": "These bands' gap is far from HSE06's, which our tests don't cover, and a light band's mass can then be off by a factor of two or more."}}, "run_times": {"this_property": ["r²SCAN single point with band energies, 2 runs (14 atoms, 120 k-points): 15 s (bands at 66 k-points) and 17 s (bands at 45 k-points) on 4 vCPUs (AMD EPYC).", "r²SCAN single point with band energies, 4 runs (14 atoms, 120 k-points): from 11 s (bands at 320 k-points) to 21 s (bands at 285 k-points) on 16 vCPUs (AMD EPYC), summing to 60 s.", "BoltzTraP2, band interpolation and Boltzmann transport (14 atoms, 4 bands, 616 irreducible k-points): 23 s on 4 vCPUs (AMD EPYC).", "Together these used 20 vCPU-minutes."]}}